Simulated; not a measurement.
{"formula": "PtICl3", "space_group": "C2/m", "property": "band gap", "method": {"name": "HSE06, without phonons or spin–orbit coupling, but for the values that name the coupling", "program": "dft", "known_error": "We have no test on such crystals, and in our tests on nine compounds of Pd, Pt or Ir without moments, none an oxide, fluoride or chloride, HSE06 missed the measured gap by 0.3 eV on average, either way."}, "notes": ["The change that spin–orbit coupling makes to the gap is from HSE06 made self-consistent with it.", "Coordinates of k are in the reciprocal axes of the conventional cell."], "values": {"band_gap_eV": 1.27, "gap_type": "indirect", "valence_top_at": "Γ", "conduction_bottom_at": "zone-boundary point k = (0.5, 0.5, 0)", "least_direct_gap_eV": 1.37, "least_direct_gap_at": "zone-boundary point k = (0.5, 0.5, 0)", "band_gap_with_spin_orbit_eV": 1.36, "least_direct_gap_with_spin_orbit_eV": 1.42}, "structure": {"cell": {"a": 11.421, "b": 7.482, "c": 7.824, "beta": 131.66}, "sites": [["Pt", "4g", 0, 0.2411, 0], ["I", "4i", 0.2934, 0, 0.8023], ["Cl", "4i", 0.1887, 0, 0.1847], ["Cl", "8j", -0.0012, 0.2465, 0.7011]], "relaxed_in": "r²SCAN+rVV10", "starting_structure": "a guess, made by putting other elements into another crystal's structure, and relaxing or resizing it with learned potentials"}, "ground_state": {"method": "r²SCAN+rVV10", "program": "dft", "energy_above_hull_meV_per_atom": 0, "band_gap_eV": 0.55, "band_gap_with_spin_orbit_eV": 0.64, "magnetic_order": "none"}, "run_times": {"this_property": ["HSE06 single point with band energies, 2 runs (10 atoms, bands at 1 k-point): 15 s (4×4×4 k-mesh) and 15 s (16 k-points) on 16 vCPUs.", "HSE06+SOC single point with band energies (10 atoms, 16 k-points, bands at 1 k-point): 36 s on 16 vCPUs (AMD EPYC).", "Together these used 18 vCPU-minutes."]}}